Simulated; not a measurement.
{"formula": "SiAsCl", "space_group": "R3m", "property": "relaxed structure and formation energy", "method": {"name": "r²SCAN+rVV10", "program": "dft", "known_error": "On layered crystals in our tests, it missed measured formation enthalpies by 0.08 eV per atom and volumes by 1.9% on average. Its competing phases and elements may have used any of our builds. Put on one zero, their energies agreed within 0.13 meV per atom in nine of ten, but about one magnetic run in fifty ended in another state."}, "notes": ["A learned potential took the relaxation's first steps, and DFT finished it. No distortion of lower symmetry was looked for, except any that an order of spins or orbitals brings, so the crystal may be unstable against one.", "The hull is built from a list of measured and predicted phases of these elements, in the same method. Most of those were relaxed by a learned potential and then loosely by DFT, which in a few left the potential's cell as it was.", "Our list of phases has no other structure of this formula, so none was compared.", "The gap in r²SCAN+rVV10 is typically 20 to 30% too narrow, by our tests."], "values": {"formation_energy_eV_per_atom": -0.65, "energy_above_hull_meV_per_atom": 39, "cohesive_energy_eV_per_atom": 3.71, "band_gap_eV": 2.25, "gap_is_direct": false, "least_direct_gap_eV": 2.74, "density_g_per_cm3": 3.12, "volume_Å3_per_atom": 24.6, "magnetic_order": "none", "dimensions_of_bonding": 2, "is_polar": true, "nearest_neighbours_Å": {"Si–Cl": 2.05, "Si–As": 2.37}, "neighbours": {"Si": "1 Cl at 2.05 Å and 3 As at 2.37 Å [SiClAs₃ tetrahedron, angles 102 to 116°]", "As": "3 Si at 2.37 Å", "Cl": "1 Si at 2.05 Å"}, "shortest_distances_of_other_pairs_Å": {"Si–Si": 3.67}, "lowest_mixture_of_other_formulas": [{"formula": "SiCl4", "space_group": "P2_1/c", "share_of_atoms": 0.417, "formation_energy_eV_per_atom": -1.5, "structure_is_from": "the Materials Project"}, {"formula": "SiAs", "space_group": "Cmc2_1", "share_of_atoms": 0.333, "formation_energy_eV_per_atom": -0.113, "structure_is_by_analogy": true}, {"formula": "SiAs2", "space_group": "Pbam", "share_of_atoms": 0.25, "formation_energy_eV_per_atom": -0.104, "structure_is_from": "the Materials Project"}], "energy_above_that_mixture_meV_per_atom": 39}, "structure": {"cell": {"a": 3.67, "c": 18.979}, "sites": [["Si", "3a", 0, 0, 0], ["As", "3a", 0, 0, 0.3888], ["Cl", "3a", 0, 0, 0.8919]], "relaxed_in": "r²SCAN+rVV10", "before_relaxation": {"source": "a calculated one from the Alexandria database", "space_group": "Cm", "cell": {"a": 6.457, "b": 3.728, "c": 7.548, "beta": 108.13}, "sites": [["Si", "2a", 0, 0, 0], ["As", "2a", 0.3876, 0, 0.1493], ["Cl", "2a", 0.8952, 0, 0.7126]]}}, "notes_on_the_results": {"notes": ["The crystal's relaxation began in space group Cm with 3 atoms in the primitive cell, and ended within 0.03 Å of the higher symmetry of space group R3m.", "Through its 3 As and 1 Cl, Si shares corners with 6 Si (Si–As–Si 102°).", "The strongest bonds, judged by their lengths, form layers, and the shortest contact between those is As–Cl at 3.86 Å.", "The formation energy is relative to diamond Si, grey As and Cl₂ molecules.", "No moments survive from a start with parallel spins.", "The band gap is indirect, from Γ to a point near k = (0, 0.46, 1.03). The least direct gap lies at the zone-boundary point k = (0, 0.5, 1). Here k is in the reciprocal axes of the conventional cell."]}, "run_times": {"relaxation_and_ground_state": ["The learned potential PET-MAD, first guess at the structure, which DFT may not use (3 atoms): 10 s on 4 vCPUs (Intel Xeon).", "r²SCAN+rVV10 single point (3 atoms, 108 k-points, spin-polarised): 10 s on 4 vCPUs (Intel Xeon).", "r²SCAN+rVV10 relaxation, 2 runs (3 atoms, 108 k-points): 8 s (2 steps) and 16 s (9 steps) on 4 vCPUs (Intel Xeon).", "r²SCAN+rVV10 relaxation (3 atoms, 500 k-points, 7 steps): 11 s on 16 vCPUs (Intel Xeon).", "r²SCAN+rVV10 single point with band energies, 3 runs (3 atoms, 108 k-points): from 4 s (bands at 15 k-points) to 8 s (bands at 232 k-points) on 4 vCPUs (Intel Xeon), summing to 17 s.", "Together these used 7.0 vCPU-minutes."]}}